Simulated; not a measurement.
{"formula": "Pb3Y2Sn3S12", "space_group": "Pmc2_1", "property": "Mössbauer parameters", "of": {"nucleus": "119Sn"}, "method": {"name": "r²SCAN", "program": "dft", "known_error": "In our tests its isomer shifts missed 27 measured ones by 0.12 mm/s on average, and its splittings were typically a quarter off, and too large for tin(II)."}, "notes": ["The parameters are for atoms at rest. Velocities are for the γ ray of 23.87 keV. The splitting has the sign of eQVzz, for the excited level's tabulated quadrupole moment Q of −132 mb (Stone, IAEA, INDC(NDS)-0833, 2021). A site's number counts its element's sites in the structure's order.", "The isomer shift is against CaSnO₃ or SnO₂, from the density at the nucleus by a straight line that is fitted to the measured shifts of 27 sites. How well it ranks similar crystals hasn't been tested.", "Spin–orbit coupling is left out, which can move the gradients at and beside Pb and Sn. In our tests it moved some heavy elements' by next to nothing, and Bi's in Bi₂Se₃ by over half.", "Where the asymmetry is near 1, the signs and Vzz's axis say little."], "caution": "The crystal's structure or ground state is in some doubt; see the notes after the results.", "structure": {"cell": {"a": 3.919, "b": 20.379, "c": 11.619}, "sites": [["Pb", "2a", 0, 0.0845, 0], ["Pb", "2a", 0, 0.2619, 0.193], ["Pb", "2a", 0, 0.3774, 0.5597], ["Y", "2a", 0, 0.1066, 0.6182], ["Y", "2a", 0, 0.4119, 0.934], ["Sn", "2b", 0.5, 0.0901, 0.3113], ["Sn", "2b", 0.5, 0.2496, 0.7924], ["Sn", "2b", 0.5, 0.429, 0.2821], ["S", "2a", 0, 0.0191, 0.2279], ["S", "2a", 0, 0.1598, 0.3923], ["S", "2a", 0, 0.2436, 0.6412], ["S", "2a", 0, 0.2607, 0.9361], ["S", "2a", 0, 0.495, 0.2269], ["S", "2b", 0.5, 0.0324, 0.5041], ["S", "2b", 0.5, 0.1254, 0.7841], ["S", "2b", 0.5, 0.1586, 0.1303], ["S", "2b", 0.5, 0.3254, 0.3875], ["S", "2b", 0.5, 0.3628, 0.0951], ["S", "2b", 0.5, 0.3724, 0.771], ["S", "2b", 0.5, 0.4907, 0.4713]], "relaxed_in": "r²SCAN", "starting_structure": "a calculated one from the Materials Project"}, "values": {"sites": {"Sn1": {"isomer_shift_mm_per_s": 1.14, "quadrupole_splitting_mm_per_s": 0.5, "Vzz_1e21_V_per_m2": -5.37, "asymmetry": 0.84, "Vzz_axis": "towards a neighbouring S"}, "Sn2": {"isomer_shift_mm_per_s": 1.15, "quadrupole_splitting_mm_per_s": 0.56, "Vzz_1e21_V_per_m2": -6.18, "asymmetry": 0.75, "Vzz_axis": "along b (towards a neighbouring S)"}, "Sn3": {"isomer_shift_mm_per_s": 1.24, "quadrupole_splitting_mm_per_s": -0.54, "Vzz_1e21_V_per_m2": 6.42, "asymmetry": 0.18, "Vzz_axis": "along a"}}, "mean_isomer_shift_mm_per_s": 1.18}, "ground_state": {"method": "r²SCAN", "program": "dft", "energy_above_hull_meV_per_atom": 7, "magnetic_order": "none"}, "notes_on_the_results": {"notes": ["By Löwdin's projections, Sn1's valence shell holds 1.18 s and 1.97 p electrons, of which the p orbital along the axis of Vzz holds 0.67 electrons, and the two across it 0.65 each on average; Sn2's valence shell holds 1.17 s and 1.97 p electrons, of which the p orbital along the axis of Vzz holds 0.67 electrons, and the two across it 0.65 each on average; Sn3's valence shell holds 1.17 s and 2.00 p electrons, of which the p orbital along the axis of Vzz holds 0.65 electrons, and the two across it 0.68 each on average. These counts move charge from anions to cations, so they compare only between sites with like neighbours, and to about 0.03 electron. In our tests an imbalance of under 0.2 electron followed the gradient poorly. In a few test crystals an s electron was worth about +3.6 mm/s of shift, and a p electron −0.4.", "The remaining notes are on the crystal's structure and ground state.", "Spin–orbit coupling narrows the gap in r²SCAN little, if at all. In our tests on such compounds of Pb, Bi or Po, that gap was typically 20 to 30% narrower than HSE06's, which may itself be too wide."]}, "run_times": {"this_property": ["r²SCAN single point with electric field gradients (40 atoms, 40 k-points): 37 s on 16 vCPUs (AMD EPYC).", "r²SCAN single point (40 atoms, 40 k-points): 69 s on 16 vCPUs (AMD EPYC).", "Together these used 28 vCPU-minutes."]}}